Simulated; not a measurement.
{"formula": "Ti4Ir3Cu", "space_group": "Fmmm", "property": "plasma frequency and Fermi velocity", "method": {"name": "r²SCAN", "program": "The DFT code and BoltzTraP2 26.3.1", "known_error": "In our tests on 28 metals, its plasma frequencies missed the measured ones by 13% in the median and were mostly too high, most of all in the magnets Fe and FeSn, at 1.7 and 2.6 times the measured."}, "notes": ["BoltzTraP2 interpolated the bands from 760 irreducible k-points. The sums over the Fermi surface are at 300 K, without spin–orbit coupling. The plasma frequency is Drude's, unscreened. All electrons are taken to have one mean free path λ, which isn't calculated. Correlations that make electrons heavier are left out."], "values": {"plasma_frequency_eV": 3.91, "rms_fermi_velocity_1e5_m_per_s": 3.54, "resistivity_times_mean_free_path_1e-16_ohm_m2": 12.2, "lowest_plasma_frequency_eV": 3.15, "highest_plasma_frequency_eV": 4.68, "resistivity_times_mean_free_path_along_best_axis_1e-16_ohm_m2": 8.69, "resistivity_times_mean_free_path_along_worst_axis_1e-16_ohm_m2": 19.0}, "structure": {"cell": {"a": 5.934, "b": 6.73, "c": 11.777}, "sites": [["Ti", "16j", 0.25, 0.25, 0.1243], ["Ir", "4a", 0, 0, 0], ["Ir", "8i", 0, 0, 0.255], ["Cu", "4b", 0, 0, 0.5]], "relaxed_in": "r²SCAN", "starting_structure": "a calculated one from the Alexandria database"}, "ground_state": {"method": "r²SCAN", "program": "dft", "energy_above_hull_meV_per_atom": 20, "magnetic_order": "none"}, "notes_on_the_results": {"notes": ["The plasma frequency is 4.68 eV along b, 3.75 along a and 3.15 along c, with a root mean square of 3.91. On their own k-mesh, these sums have 0.68 states per eV and atom at the Fermi level.", "The resistivity times λ is 8.69 × 10⁻¹⁶ Ω m² along b, 12.9 along a and 19.0 along c, with a harmonic mean of 12.2."]}, "run_times": {"this_property": ["r²SCAN single point with band energies (8 atoms, 384 k-points, bands at 129 k-points): 25 s on 4 vCPUs (AMD EPYC).", "r²SCAN single point with band energies, 4 runs (8 atoms, 384 k-points): from 11 s (bands at 296 k-points) to 21 s (bands at 760 k-points) on 16 vCPUs (AMD EPYC), summing to 61 s.", "BoltzTraP2, band interpolation and Boltzmann transport, 3 runs (8 atoms, 7 bands): from 3 s (296 irreducible k-points) to 5 s (760 irreducible k-points) on 4 vCPUs (AMD EPYC), summing to 12 s.", "Together these used 19 vCPU-minutes."]}}